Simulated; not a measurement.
{"formula": "Cu3Au4", "space_group": "C2/m", "property": "Bader charges", "method": {"name": "r²SCAN, with Bader's analysis of the density", "program": "our DFT code", "known_error": "In our tests on over 100 crystals, our DFT code's and VASP's mean charges of an element differed by 0.01 e in the median, and by about 0.3 e at most, in perchlorates, where our DFT code's match a calculation with all the electrons."}, "notes": ["Sites are numbered by element in the order of the structure's list, and are given only where an element's atoms differ by 0.05 e or more.", "A Bader charge is not an oxidation state: in a salt it's usually smaller, and in an alloy it also counts how the atoms share the space.", "Our own script averages the atoms' charges, and gives any maximum of the density on a bond between two like atoms of a non-metal or metalloid to those atoms.", "Electrons between the atoms, as in an electride, count as an atom's unless the density has a maximum there.", "The values leave out spin–orbit coupling."], "caution": "The crystal's structure or ground state is in some doubt; see the notes after the results.", "structure": {"cell": {"a": 7.116, "b": 4.721, "c": 7.305, "beta": 118.73}, "sites": [["Cu", "2a", 0, 0, 0], ["Cu", "4i", 0.1422, 0, 0.435], ["Au", "4i", 0.2771, 0, 0.8571], ["Au", "4i", 0.434, 0, 0.2951]], "relaxed_in": "r²SCAN", "starting_structure": "a calculated one from the Alexandria database"}, "values": {"mean_charges_e": {"Cu": 0.34, "Au": -0.25}, "charges_of_unlike_sites_e": {"Cu1": 0.38, "Cu2": 0.32}, "mean_basin_volumes_Å3": {"Cu": 11.8, "Au": 18.0}}, "ground_state": {"method": "r²SCAN", "program": "our DFT code", "energy_above_hull_meV_per_atom": 78, "magnetic_order": "none"}, "notes_on_the_results": {"notes": ["The remaining notes are on the crystal's structure and ground state.", "Another structure of this formula, one from Alexandria in space group I4/mmm, lies 55 meV per atom below the crystal."]}, "run_times": {"this_property": ["Our DFT code, r²SCAN single point with Bader charges (7 atoms, 1,008 k-points): 21 s on 16 vCPUs (Intel Xeon)."]}}